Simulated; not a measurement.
{"formula": "MnPt", "space_group": "P4/mmm", "property": "dilute substitutional solute", "of": {"solute": "Ga"}, "method": {"name": "r²SCAN supercell, relaxed in a fixed cell and corrected for its strain", "program": "dft", "known_error": "In pure non-magnetic metals, plain r²SCAN missed 22 measured heats of solution by 0.13 eV on average and up to 0.5, 32 changes of volume by 0.6 Å³ and up to 3.8, with transition metals' the worst, and 18 bindings with a vacancy by 0.07 eV and up to 0.2, and all three heats at saturation were 0.3 to 0.7 eV too high; no compound was checked; no magnet was checked in this functional."}, "notes": ["One atom of Ga took the place of one of Mn or Pt in an antiferromagnetic supercell of 48 atoms that repeats every 9.3 Å, and the atoms were relaxed in the fixed cell. Each of two unlike sites was calculated.", "No site between the atoms was calculated. Each relaxation kept its starting symmetry, so a lower form with less would have been missed. Zero-point motion and the entropy of vibrations are left out.", "The values leave out spin–orbit coupling.", "The remaining notes are on the crystal's structure and ground state.", "r²SCAN can give a metal moments that are too large, or that the real one lacks, and can choose the wrong order.", "r²SCAN's large moments on Mn made several metals' volumes over 5% too large in our tests."], "values": {"replaces": "Mn", "heat_of_solution_from_its_element_eV": -0.79, "chemical_potential_of_the_replaced_atom_for_that_heat_from_its_element_eV": -1.23, "heat_of_solution_at_saturation_eV": 0.34, "change_of_volume_Å3_per_solute_atom": 0.6}, "structure": {"cell": {"a": 2.834, "c": 3.659}, "sites": [["Mn", "1a", 0, 0, 0], ["Pt", "1d", 0.5, 0.5, 0.5]], "relaxed_in": "r²SCAN", "starting_structure": "a measured one from the Crystallography Open Database"}, "ground_state": {"method": "r²SCAN", "program": "dft", "energy_above_hull_meV_per_atom": 0, "magnetic_order": "antiferromagnetic"}, "notes_on_the_results": {"notes": ["Its heat of solution on Mn is −0.79 eV, counted from α-Ga (space group Cmce), so dissolving it gives off heat. That is for the growth of the host that favours the solute most, with a chemical potential, counted from the element at 0 K, of −1.23 eV for Mn, in equilibrium with solid Mn₃Pt₅ (structure by analogy). It would be 0.74 eV on Pt, in the growth that favours each. At saturation the heat on Mn is 0.34 eV, with chemical potentials, counted from the elements at 0 K, of −0.47 eV for Ga and −0.58 eV for Mn, in equilibrium with solid PtGa from Alexandria. The higher that is, the less dissolves.", "Relaxing moves the nearest atoms: 8 Pt by 0.02 Å inwards on average; 4 Mn by 0.04 Å outwards on average. By the cell's stress and the host's bulk modulus, each atom of Ga would swell the crystal by 0.6 Å³, or 4% of a mean atom's volume. The Ga has next to no moment."]}, "run_times": {"this_property": ["Choice of a supercell: 3 s on 16 vCPUs (Intel Xeon).", "r²SCAN single point, 3 runs (4 atoms, 2,592 k-points, spin-polarised): 36 to 39 s each on 4 vCPUs (AMD EPYC), summing to 1.9 min.", "r²SCAN single point, 2 runs (48 atoms, 216 k-points, spin-polarised): 4.5 to 5.6 min each on 16 vCPUs (AMD EPYC).", "r²SCAN relaxation in a fixed cell, 4 runs (48 atoms, 3×3×3 k-mesh, spin-polarised, 4 steps): 69 to 72 s each on 16 vCPUs (AMD EPYC), summing to 4.7 min.", "Together these used 4.1 vCPU-hours.", "Its runs, timed or not, include those on the perfect crystal, but not any shared ones behind its elements' energies and its competing phases."]}}